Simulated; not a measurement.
{"material": "amorphous SiO₂/largely crystalline HfO₂ with an oxide layer of 75% Dy and 25% Cs", "family": "dipole layers between amorphous silica and largely crystalline hafnia", "design": {"dopant": "Dy", "codopant": "Cs", "share": 25}, "added_cations_1e14_per_cm2": {"Cs": 1.81, "Dy": 5.44}, "method": "Learned potentials made this structure. NEP89 quenched the two films, and PET-MAD relaxed them, and then, with every mass set to 25 u, melted the middle of the stack at 5000 K, held it at 3200 K for 4.5 ps, cooled it to 1400 K in 9 ps and then to 100 K, and relaxed it. r²SCAN in our DFT code at 500 eV (PAW, Γ point, dipole correction) then relaxed it for up to 12 steps, towards 0.12 eV/Å. Atoms tagged 0 stayed where the potentials put them, and those tagged 2 moved as one body. The undoped stacks' and crystalline oxides' values were calculated beforehand in our DFT code, with the same PAW files. A threshold shift is the vacuum step of a blank, which is the same stack with a layer of HfO₂, less this stack's. The learned potential is poor for open 4f shells, so it melted Y in place of Dy, and only the DFT relaxation tells the two apart. There Dy is trivalent, with its 4f electrons held in the core, so their levels are left out of the gap.", "check_against_measurements": "This method missed its check: for six elements, differences between mean shifts were 0.32 V off, where 0.25 was allowed and predicting no change gives 0.44. That supports a large change's direction, and not its size. The other quantities are unchecked. No measured shift was compared for Cs. Measured with Dy alone, in other stacks: about −0.25 V from a 1 nm cap, of which an unknown share reached the interface (Van Elshocht et al., Journal of Vacuum Science and Technology B 27, 209, 2009).", "limits": "There is no silicon channel, gate metal or fixed charge, and the layer was put at the interface by hand. The potentials have no explicit long-range electrostatics. PET-MAD's energies favour large dipoles more than r²SCAN's do, so it probably exaggerates differences between layers. The slab's free faces can set its gap. The melt's height is fixed by an assumed volume for each oxide, which the added thickness mostly repeats.", "note": "This is one small glass. Its step scatters from glass to glass by 0.6 to 1.2 V, depending on the layer, so only the mean of many is a prediction. A state's shares are as our DFT code divides it among the atoms, and another division would give other shares.", "caution": "Some of these results are doubtful; see the notes after them.", "zero_of_the_shifts": "The blank only adds HfO₂ to HfO₂, which should shift nothing, yet its vacuum step lies 0.26 ± 0.05 V from that of the stack with no layer, for an unknown cause. So the zero of these shifts is unsure by about that much, and those from the blank were mostly more negative than the measured ones.", "threshold_shift_of_all_cells_V": {"mean": -0.76, "standard_error": 0.079, "cells": 125, "mean_from_the_stack_with_no_layer": -0.489}, "r2SCAN": {"vacuum_step_hafnia_less_silica_eV": -0.871, "slab_gap_eV": 4.12, "highest_filled_state_shares": {"Si": 0.0, "O": 0.94, "Hf": 0.05, "Dy": 0.01, "Cs": 0.0}, "lowest_empty_state_shares": {"Si": 0.0, "O": 0.39, "Hf": 0.6, "Dy": 0.0, "Cs": 0.0}, "threshold_shift_V": -0.907, "largest_force_left_eV_per_angstrom": 0.198, "dopants": {"Cs": {"effective_coordination_number": 6.36, "oxygen_bond_angstrom": 3.131, "share_of_its_oxygens_on_Si": 0.79, "share_of_its_oxygens_on_Hf": 0.29}, "Dy": {"effective_coordination_number": 5.3, "oxygen_bond_angstrom": 2.245, "share_of_its_oxygens_on_Si": 0.32, "share_of_its_oxygens_on_Hf": 0.74}}, "Si_O_Si_bridges": 44, "oxygens_on_one_Si": 8, "O_O_bonds": 0}, "structure_from_the_learned_potentials": {"cell_angstrom": [10.5, 10.5, 30.0], "elements": "Si O O Si O O O O O O O O O O Si O O O O Si O Si O Si O O O Si O O Si O Si Si O O O O O Si O O Si Si Si Si Si O O O O O O Si Si O O O Si Si Si Si O O O O O O Si Si O O O O O Hf O O Hf Hf O O O Hf Hf O Hf O Hf O O Hf O O O O O O O O O O Hf Hf O Hf O Hf Hf Hf O O Hf O O O O O O O O Hf O O O O O O Hf O O Hf O Hf Hf O Hf O Hf Hf Hf O O O O Dy Dy O O O O O Cs Dy Cs O Dy Dy Dy O O O", "tags": "011000001100101101111111010100100110011011101011111001101100001100000110122221121212221222111222221221211121111121112211121121211222111122212122111111111111111111", "positions_angstrom": [[5.218, 5.362, 8.227], [3.204, 3.928, 10.256], [9.101, 5.656, 10.612], [4.324, 3.213, 6.338], [1.137, 1.319, 6.154], [6.629, 0.207, 6.357], [0.399, 10.289, 8.308], [4.559, 6.758, 7.668], [3.056, 6.541, 10.497], [4.006, 1.429, 14.948], [2.836, 3.386, 5.696], [2.194, 7.564, 6.884], [0.779, 0.012, 11.308], [7.838, 1.337, 8.474], [1.814, 3.494, 9.535], [1.087, 8.207, 9.892], [4.456, 1.588, 6.467], [9.235, 9.238, 10.198], [9.035, 6.083, 13.51], [3.216, 0.441, 13.934], [5.261, 5.401, 9.851], [4.228, 9.991, 9.625], [3.204, 0.577, 10.248], [7.187, 3.42, 12.034], [0.028, 6.51, 5.736], [2.602, 1.403, 12.694], [10.154, 7.907, 7.889], [1.891, 7.505, 11.066], [5.563, 3.87, 5.462], [4.366, 4.037, 7.761], [1.995, 1.05, 11.21], [4.326, 9.26, 6.516], [7.028, 4.199, 6.164], [9.723, 4.796, 9.353], [9.549, 9.588, 12.904], [3.38, 8.829, 8.88], [7.637, 2.713, 6.372], [5.049, 9.281, 10.844], [8.81, 3.665, 12.362], [1.472, 2.885, 6.433], [4.064, 5.088, 12.474], [4.455, 10.082, 13.279], [4.329, 8.87, 12.242], [0.607, 7.782, 6.566], [3.952, 5.249, 10.814], [0.201, 0.11, 6.687], [9.668, 10.225, 11.451], [9.265, 3.242, 9.427], [2.725, 8.663, 11.949], [8.86, 1.086, 11.033], [2.861, 6.548, 14.526], [1.792, 2.91, 8.024], [9.182, 0.542, 6.376], [8.562, 5.349, 12.173], [8.257, 2.052, 9.855], [9.522, 5.233, 7.785], [6.406, 2.6, 13.145], [1.304, 2.366, 10.579], [10.381, 8.952, 9.121], [7.81, 1.194, 6.872], [5.103, 0.162, 6.908], [3.623, 8.076, 7.455], [0.835, 4.779, 9.62], [6.969, 2.745, 10.57], [5.194, 0.178, 8.516], [0.514, 9.245, 5.852], [6.644, 5.122, 7.459], [0.252, 3.848, 5.96], [9.777, 5.136, 6.198], [4.235, 6.279, 13.727], [6.925, 5.058, 12.041], [8.309, 4.967, 5.476], [6.062, 3.416, 16.183], [5.419, 8.543, 22.713], [5.42, 5.824, 22.529], [1.922, 7.078, 24.11], [1.921, 5.825, 22.529], [5.511, 4.408, 18.799], [5.535, 5.267, 16.854], [5.417, 1.823, 24.102], [8.769, 4.819, 18.814], [3.667, 0.53, 24.467], [3.454, 7.305, 20.449], [7.168, 9.661, 22.999], [0.169, 4.416, 23.016], [1.916, 3.298, 22.72], [3.635, 8.618, 18.965], [7.166, 2.97, 24.536], [8.916, 1.823, 24.105], [8.919, 3.301, 22.723], [1.495, 2.408, 19.382], [3.461, 3.386, 18.982], [1.929, 4.91, 18.767], [7.168, 8.225, 24.532], [1.912, 0.574, 22.515], [8.923, 5.829, 22.535], [8.916, 0.576, 22.516], [1.921, 8.545, 22.712], [7.085, 6.518, 16.663], [0.167, 2.97, 24.538], [5.417, 0.572, 22.515], [3.653, 2.136, 17.597], [3.669, 4.413, 23.009], [2.098, 0.719, 20.368], [0.154, 4.623, 20.76], [8.872, 6.088, 20.416], [3.67, 8.226, 24.531], [1.924, 6.021, 20.465], [7.323, 3.288, 19.417], [0.101, 3.802, 18.822], [6.722, 9.697, 16.568], [3.547, 4.695, 20.842], [5.42, 7.077, 24.111], [3.562, 4.939, 16.736], [7.092, 9.925, 20.914], [3.705, 9.901, 20.851], [7.166, 0.528, 24.471], [3.672, 5.782, 24.484], [5.129, 7.284, 18.269], [2.117, 7.522, 17.933], [3.858, 1.939, 20.383], [3.67, 9.661, 22.995], [7.241, 4.736, 20.91], [0.248, 4.745, 16.87], [7.17, 5.782, 24.489], [9.178, 7.748, 17.394], [8.92, 8.548, 22.721], [0.148, 7.166, 20.178], [8.729, 0.566, 20.357], [5.419, 3.297, 22.717], [0.177, 5.782, 24.492], [1.916, 1.823, 24.103], [5.268, 5.54, 14.718], [5.52, 0.675, 20.349], [1.899, 6.049, 16.622], [7.427, 7.255, 19.822], [0.171, 9.663, 22.997], [0.164, 0.528, 24.472], [8.922, 7.08, 24.117], [7.252, 8.325, 17.841], [7.169, 4.415, 23.014], [0.16, 10.294, 20.729], [3.667, 2.971, 24.532], [0.174, 8.226, 24.531], [6.287, 1.746, 18.664], [9.131, 6.137, 15.914], [0.118, 8.786, 18.698], [4.894, 7.519, 12.911], [8.663, 9.816, 18.817], [2.049, 9.969, 18.813], [0.967, 6.862, 12.175], [5.073, 9.994, 18.689], [1.072, 4.143, 13.248], [4.91, 3.346, 14.382], [8.391, 0.915, 14.797], [2.058, 10.007, 14.496], [5.442, 6.146, 20.279], [0.859, 8.333, 13.764], [5.297, 0.938, 16.929], [9.184, 2.283, 19.171], [0.525, 7.09, 15.496], [7.199, 1.99, 20.908]]}, "structure_after_r2SCAN": {"cell_angstrom": [10.5, 10.5, 30.0], "elements": "Si O O Si O O O O O O O O O O Si O O O O Si O Si O Si O O O Si O O Si O Si Si O O O O O Si O O Si Si Si Si Si O O O O O O Si Si O O O Si Si Si Si O O O O O O Si Si O O O O O Hf O O Hf Hf O O O Hf Hf O Hf O Hf O O Hf O O O O O O O O O O Hf Hf O Hf O Hf Hf Hf O O Hf O O O O O O O O Hf O O O O O O Hf O O Hf O Hf Hf O Hf O Hf Hf Hf O O O O Dy Dy O O O O O Cs Dy Cs O Dy Dy Dy O O O", "tags": "011000001100101101111111010100100110011011101011111001101100001100000110122221121212221222111222221221211121111121112211121121211222111122212122111111111111111111", "positions_angstrom": [[5.218, 5.362, 8.227], [3.114, 3.946, 10.249], [8.882, 5.638, 10.551], [4.324, 3.213, 6.338], [1.137, 1.319, 6.154], [6.629, 0.207, 6.357], [0.399, 10.289, 8.308], [4.559, 6.758, 7.668], [3.01, 6.576, 10.404], [3.972, 1.874, 14.602], [2.836, 3.386, 5.696], [2.194, 7.564, 6.884], [0.757, -0.025, 11.308], [7.838, 1.337, 8.474], [1.723, 3.524, 9.522], [1.1, 8.235, 9.854], [4.456, 1.588, 6.467], [9.222, 9.225, 10.19], [8.84, 6.131, 13.406], [3.174, 0.721, 13.792], [5.232, 5.386, 9.853], [4.179, 10.041, 9.588], [3.089, 0.617, 10.095], [7.388, 3.149, 12.113], [0.028, 6.51, 5.736], [2.548, 1.532, 12.493], [10.154, 7.907, 7.889], [1.88, 7.539, 11.036], [5.563, 3.87, 5.462], [4.366, 4.037, 7.761], [1.9, 1.078, 11.081], [4.326, 9.26, 6.516], [7.028, 4.199, 6.164], [9.642, 4.804, 9.348], [9.507, 9.619, 12.909], [3.38, 8.829, 8.88], [7.637, 2.713, 6.372], [5.033, 9.451, 10.833], [8.955, 3.662, 12.271], [1.472, 2.885, 6.433], [3.961, 5.219, 12.412], [4.373, 10.233, 13.252], [4.303, 9.029, 12.21], [0.607, 7.782, 6.566], [3.874, 5.279, 10.753], [0.201, 0.11, 6.687], [9.638, 10.214, 11.448], [9.214, 3.25, 9.385], [2.719, 8.727, 11.885], [8.912, 1.099, 11.006], [2.733, 6.882, 14.37], [1.792, 2.91, 8.024], [9.182, 0.542, 6.376], [8.451, 5.286, 12.131], [8.269, 2.029, 9.837], [9.522, 5.233, 7.785], [6.767, 2.331, 13.308], [1.148, 2.364, 10.48], [10.381, 8.952, 9.121], [7.81, 1.194, 6.872], [5.103, 0.162, 6.908], [3.623, 8.076, 7.455], [0.748, 4.812, 9.646], [6.988, 2.634, 10.628], [5.194, 0.178, 8.516], [0.514, 9.245, 5.852], [6.644, 5.122, 7.459], [0.252, 3.848, 5.96], [9.777, 5.136, 6.198], [4.078, 6.486, 13.585], [6.844, 4.737, 12.222], [8.309, 4.967, 5.476], [5.996, 3.806, 16.009], [5.068, 9.03, 22.29], [5.07, 6.311, 22.106], [1.572, 7.566, 23.687], [1.571, 6.312, 22.106], [5.208, 4.762, 18.509], [5.301, 5.654, 16.616], [5.066, 2.31, 23.679], [8.446, 5.268, 18.377], [3.317, 1.017, 24.044], [3.175, 7.78, 20.148], [6.818, 10.148, 22.576], [-0.181, 4.903, 22.593], [1.566, 3.786, 22.297], [3.328, 9.052, 18.631], [6.815, 3.458, 24.113], [8.565, 2.31, 23.682], [8.568, 3.789, 22.3], [1.176, 2.824, 18.936], [3.128, 3.82, 18.52], [1.541, 5.328, 18.393], [6.817, 8.712, 24.109], [1.562, 1.062, 22.092], [8.572, 6.317, 22.112], [8.565, 1.064, 22.093], [1.57, 9.032, 22.289], [6.83, 6.907, 16.395], [-0.184, 3.457, 24.115], [5.067, 1.06, 22.092], [3.399, 2.453, 17.262], [3.318, 4.9, 22.586], [1.777, 1.174, 19.942], [-0.199, 5.077, 20.356], [8.536, 6.529, 20.01], [3.32, 8.714, 24.108], [1.613, 6.533, 20.034], [7.009, 3.716, 19.024], [-0.245, 4.202, 18.465], [6.443, 10.045, 16.169], [3.188, 5.166, 20.395], [5.069, 7.564, 23.688], [3.315, 5.247, 16.619], [6.752, 10.384, 20.494], [3.375, 10.365, 20.431], [6.815, 1.016, 24.048], [3.322, 6.269, 24.06], [4.767, 7.639, 17.888], [1.77, 7.821, 17.816], [3.531, 2.393, 19.972], [3.319, 10.149, 22.572], [6.928, 5.197, 20.498], [-0.032, 5.025, 16.503], [6.819, 6.269, 24.066], [8.896, 8.209, 17.015], [8.569, 9.035, 22.298], [-0.214, 7.631, 19.838], [8.378, 1.014, 19.936], [5.069, 3.785, 22.294], [-0.174, 6.27, 24.069], [1.565, 2.31, 23.68], [5.101, 5.769, 14.569], [5.184, 1.134, 19.95], [1.636, 6.346, 16.461], [7.088, 7.701, 19.438], [-0.18, 10.151, 22.574], [-0.186, 1.016, 24.049], [8.571, 7.567, 23.694], [6.954, 8.728, 17.488], [6.818, 4.903, 22.591], [-0.179, 10.753, 20.297], [3.316, 3.458, 24.109], [-0.177, 8.713, 24.108], [6.088, 2.083, 18.298], [8.884, 6.469, 15.681], [-0.19, 9.225, 18.36], [4.885, 7.656, 12.804], [8.347, 10.266, 18.396], [1.745, 10.388, 18.402], [0.942, 6.937, 12.148], [4.798, 10.374, 18.303], [1.089, 4.167, 13.382], [5.219, 3.61, 14.051], [8.757, 0.902, 15.163], [2.03, 10.327, 14.451], [5.105, 6.558, 19.903], [0.916, 8.56, 13.651], [5.101, 1.298, 16.58], [8.862, 2.702, 18.775], [0.333, 7.429, 15.343], [6.855, 2.472, 20.541]]}, "notes_on_the_results": {"known_limit": "Where our DFT code holds a lanthanide's 4f shell in the core, it uses pslibrary's PAW files with an added f projector. That projector was set by agreement with VASP, so a repeat in VASP isn't wholly independent. "}, "run_times": ["melt and quench of 2 cells with the learned potential PET-MAD, 64 runs (162 atoms): 1,912 to 5,877 s each on 4 vCPUs (AMD EPYC, Intel Xeon).", "r²SCAN relaxation in our DFT code, 126 runs (162 atoms): 134 to 1,678 s each on 16 vCPUs (AMD EPYC, Intel Xeon).", "HSE06 single point in our DFT code, 4 runs (162 atoms): 499 to 772 s each on 16 vCPUs (AMD EPYC)."]}